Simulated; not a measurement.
{"formula": "BiMnO3", "space_group": "C2/c", "property": "magnetic ground state among collinear orders", "method": {"name": "r²SCAN", "program": "dft", "known_error": "On oxides and halides that come out as metals without a U in our tests, it told rightly whether a magnet has a net moment or is an antiferromagnet in 25 of 44, and gave moments to 32 of 38 that have no magnetic order. Its competing phases and elements may have used one too. Put on one zero, their energies agreed within 0.13 meV per atom in nine of ten, but about one magnetic run in fifty ended in another state."}, "notes": ["The moments are spins alone, and a site's is that within a sphere whose radius is about 0.4 of its atom's shortest bond.", "A label such as Mn1 counts that element's sites, in the structure's order.", "The values with spin–orbit coupling rest on a further run, with no atom moved and the spins started along c. All the others leave it out.", "The polarisation is averaged over about 0.1 eV.", "Without a U, r²SCAN can turn an insulating oxide or halide with moments into a metal.", "r²SCAN can give a metal moments that are too large, or that the real one lacks, and can choose the wrong order."], "caution": "Some of these results are doubtful; see the notes after them.", "values": {"magnetic_order": "ferromagnetic", "kind_of_order_is_decided_in_this_method": false, "net_moment_μB_per_formula_unit": 4.0, "magnetisation_T": 0.76, "site_moments_μB": {"Mn1": 3.02, "Mn2": 3.81}, "spin_polarisation_at_fermi_level_percent": 100, "whole_band_gap_of_the_insulating_spin_eV": 2.96, "with_spin_orbit": {"sizes_of_spin_moments_μB": {"Mn": {"from": 3.01, "to": 3.8}}, "net_spin_moment_μB_per_formula_unit": 3.99}, "without_it_on_the_same_k_points": {"sizes_of_spin_moments_μB": {"Mn": {"from": 3.02, "to": 3.81}}, "net_spin_moment_μB_per_formula_unit": 4.0}, "list_of_orders": [{"order": "parallel spins", "energy_meV_per_magnetic_atom": 0}, {"order": "spins opposed in half of the Mn1–Mn2 pairs at 3.90 Å, none at 3.93 Å, none at 3.98 Å and 3/8 of the Mn2–Mn2 pairs at 5.53 Å", "energy_meV_per_magnetic_atom": 20}, {"order": "spins opposed in all of the Mn1–Mn2 pairs at 3.90 Å, none at 3.93 Å, none at 3.98 Å and 3/4 of the Mn2–Mn2 pairs at 5.53 Å", "energy_meV_per_magnetic_atom": 52}, {"order": "spins opposed in all of the Mn1–Mn2 pairs at 3.90 Å, all at 3.93 Å, all at 3.98 Å and none of the Mn2–Mn2 pairs at 5.53 Å", "energy_meV_per_magnetic_atom": 211}]}, "measured": ["The measured magnetic order is ferromagnetic, by magnetometry, on a single crystal, at low temperature (Mohamed et al., arXiv:1602.03656, 2016).", "The measured net moment is 3.9 μB per formula unit, at 5 K (quoted by Goian et al., arXiv:1209.2321, 2012).", "A real order can be non-collinear, or repeat over a longer distance than any of the few arrangements that are calculated.", "A measured moment includes the orbital part, which a calculation without spin–orbit coupling leaves out.", "Measured: net moment 0.78 μB/atom (at 5 K).", "Measured: saturation moment per atom 0.72 μB (monoclinic distorted perovskite, ceramic, 5 K, magnetometry).", "Measured: saturation moment per atom 0.78 μB (monoclinic perovskite, ceramic, 5 K, magnetization).", "Measured: saturation moment per atom 0.72 μB (monoclinic perovskite)."], "structure": {"cell": {"a": 9.59, "b": 5.534, "c": 9.67, "beta": 108.15}, "sites": [["Bi", "8f", 0.134, 0.2092, 0.6274], ["Mn", "4c", 0.25, 0.25, 0], ["Mn", "4e", 0, 0.243, 0.25], ["O", "8f", 0.0908, 0.1916, 0.0831], ["O", "8f", 0.1589, 0.4663, 0.3804], ["O", "8f", 0.1499, 0.0375, 0.8422]], "relaxed_in": "r²SCAN", "starting_structure": "a calculated one from the Materials Project"}, "ground_state": {"method": "r²SCAN", "program": "dft", "energy_above_hull_meV_per_atom": 34}, "notes_on_the_results": {"notes": ["By their coarse meshes of k-points, the list's energies can be several meV off.", "The pairs that O bridges at over 140° are Mn–O–Mn at 3.90 to 3.98 Å (150 to 160°).", "This is the lowest state found from 16 collinear starts. The list's distances and energies, per Mn, are from rougher runs with fewer k-points, on the structure relaxed from parallel spins. With the two compared states relaxed and with the full k-points, the best other state of short period lies 55 meV per Mn higher. An order that turns over less often, as with two layers up and two down, lies closer to parallel spins, at +20 meV per Mn in the rougher runs, but isn't counted as the best other state. That state (spins opposed in all of the Mn1–Mn2 pairs at 3.90 Å, none at 3.93 Å, none at 3.98 Å and 3/4 of Mn2–Mn2 at 5.53 Å) was relaxed from the starting structure, and keeps the unequal bonds that the first relaxation evened out. The method can wrongly favour parallel spins on even bonds, as it does in LaMnO₃, so the real crystal may be in that state. The list leaves out further states, from +66 up.", "It is a half-metal, with its gap in the minority spin."]}}